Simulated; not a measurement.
{"formula": "Nb3NiAl3Si2", "space_group": "P-62m", "property": "plasma frequency and Fermi velocity", "method": {"name": "r²SCAN", "program": "The DFT code and BoltzTraP2 26.3.1", "known_error": "In our tests on 28 metals, its plasma frequencies missed the measured ones by 13% in the median and were mostly too high, most of all in the magnets Fe and FeSn, at 1.7 and 2.6 times the measured."}, "notes": ["BoltzTraP2 interpolated the bands from 336 irreducible k-points. The sums over the Fermi surface are at 300 K, without spin–orbit coupling. The plasma frequency is Drude's, unscreened. All electrons are taken to have one mean free path λ, which isn't calculated. Correlations that make electrons heavier are left out."], "structure": {"cell": {"a": 6.582, "c": 3.507}, "sites": [["Nb", "3f", 0.4057, 0, 0], ["Ni", "1a", 0, 0, 0], ["Al", "3g", 0.752, 0, 0.5], ["Si", "2d", "1/3", "2/3", 0.5]], "relaxed_in": "r²SCAN", "starting_structure": "a calculated one from the Alexandria database"}, "values": {"plasma_frequency_eV": 1.79, "rms_fermi_velocity_1e5_m_per_s": 3.12, "resistivity_times_mean_free_path_1e-16_ohm_m2": 50.9, "lowest_plasma_frequency_eV": 1.6, "highest_plasma_frequency_eV": 2.11, "resistivity_times_mean_free_path_along_best_axis_1e-16_ohm_m2": 38.0, "resistivity_times_mean_free_path_along_worst_axis_1e-16_ohm_m2": 61.4}, "ground_state": {"method": "r²SCAN", "program": "dft", "energy_above_hull_meV_per_atom": 61, "magnetic_order": "none"}, "notes_on_the_results": {"notes": ["The plasma frequency is 1.60 eV in the ab plane and 2.11 along c, with a root mean square of 1.79. On their own k-mesh, these sums have 0.18 states per eV and atom at the Fermi level.", "The resistivity times λ is 61.4 × 10⁻¹⁶ Ω m² in the ab plane and 38.0 along c, with a harmonic mean of 50.9."]}, "run_times": {"this_property": ["r²SCAN single point with band energies, 2 runs (9 atoms, 396 k-points): 14 s (bands at 56 k-points) and 17 s (bands at 140 k-points) on 4 vCPUs (AMD EPYC).", "r²SCAN single point with band energies, 3 runs (9 atoms, 396 k-points): from 8 s (bands at 336 k-points) to 10 s (bands at 320 k-points) on 16 vCPUs (AMD EPYC), summing to 27 s.", "BoltzTraP2, band interpolation and Boltzmann transport, 3 runs (9 atoms): from 3 s (5 bands, 56 irreducible k-points) to 5 s (6 bands, 336 irreducible k-points) on 4 vCPUs (AMD EPYC), summing to 12 s.", "Together these used 10 vCPU-minutes."]}}